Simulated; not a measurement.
{"formula": "K2CeUN4", "space_group": "P2/m", "property": "spin–orbit splittings at the band edges", "method": {"name": "r²SCAN with spin–orbit coupling", "program": "dft", "known_error": "In our tests on 11 semiconductors with no atom heavier than tellurium, r²SCAN's split-off energies were typically 5% under the measured ones (in Carrier and Wei, arXiv:cond-mat/0403409), while its gaps are usually too narrow, and its spin splittings have had only one test against measurement (Sakano et al., arXiv:1205.3005)."}, "notes": ["The bands, and so the gap, were made self-consistent with spin–orbit coupling, with no atom moved.", "The crystal has an inversion, which with time reversal keeps every level twofold, so no band's spins are split.", "Coordinates of k are in the reciprocal axes of the conventional cell.", "The remaining notes are on the crystal's structure and ground state.", "In our tests against measurement, r²SCAN bound U₂N₃ too strongly, by 0.12 to 0.15 eV per atom, though it had UN's formation energy right.", "The gap in r²SCAN is typically 20 to 30% too narrow, by our tests.", "With spin–orbit coupling a gap in r²SCAN is usually too narrow, so it needn't be nearer the real one than the gap without."], "values": {"r²SCAN_gap_without_the_coupling_eV": 1.28, "r²SCAN_gap_with_the_coupling_eV": 1.08, "valence_top_at": "Γ", "conduction_bottom_at": "zone-boundary point k = (0, 0, 0.5)", "valence_spin_splitting_meV": 0, "valence_spin_splitting_coefficient_α_eV_Å": 0, "conduction_spin_splitting_meV": 0, "conduction_spin_splitting_coefficient_α_eV_Å": 0}, "structure": {"cell": {"a": 6.127, "b": 3.595, "c": 6.648, "beta": 107.46}, "sites": [["K", "1a", 0, 0, 0], ["K", "1e", 0.5, 0.5, 0], ["Ce", "1f", 0, 0.5, 0.5], ["U", "1g", 0.5, 0, 0.5], ["N", "2m", 0.2513, 0, 0.6606], ["N", "2n", 0.2931, 0.5, 0.3365]], "relaxed_in": "r²SCAN", "starting_structure": "a calculated one from the Alexandria database"}, "ground_state": {"method": "r²SCAN", "program": "dft", "energy_above_hull_meV_per_atom": 0, "magnetic_order": "none"}, "notes_on_the_results": {"notes": ["Without the coupling, neither edge is a threefold level that lies clear of the other bands, so no split-off energy is given."]}, "run_times": {"this_property": ["r²SCAN+SOC single point with band energies (8 atoms, 72 k-points, with a search for the band edges over many further k-points): 6 s on 16 vCPUs (AMD EPYC)."]}}